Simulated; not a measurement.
{"formula": "Rb2PbO2", "space_group": "P-1", "property": "relaxed structure and formation energy", "method": {"name": "r²SCAN+rVV10", "program": "dft", "known_error": "On compounds with a large volume per atom in our tests, it missed measured formation enthalpies by 0.06 eV per atom and volumes by 1.7% on average. Its competing phases and elements may have used one too. Put on one zero, their energies agreed within 0.13 meV per atom in nine of ten, but about one magnetic run in fifty ended in another state."}, "notes": ["A learned potential took the relaxation's first steps, and DFT finished it. No distortion of lower symmetry was looked for, except any that an order of spins or orbitals brings, so the crystal may be unstable against one.", "The values with spin–orbit coupling rest on a further run, with no atom moved. All the others leave it out. In our tests on four compounds of Pb, formation energies lay 0.12 eV per atom below measured enthalpies on average without the coupling, and 0.03 below with it.", "The hull is built from a list of measured and predicted phases of these elements, in the same method. Most of those were relaxed by a learned potential and then loosely by DFT, which in a few left the potential's cell as it was.", "Without spin–orbit coupling, which lowers free atoms of Tl, Pb, Bi and Po, the cohesive energy is too high.", "A label such as Rb1 counts that element's sites, in the structure's order.", "The formation energy is relative to bcc Rb, fcc Pb and O₂ molecules.", "The gap in r²SCAN+rVV10 is typically 20 to 30% too narrow, by our tests."], "structure": {"cell": {"a": 7.516, "b": 7.693, "c": 10.283, "alpha": 84.52, "beta": 70.19, "gamma": 60.93}, "sites": [["Rb", "2i", 0.0671, 0.4479, 0.1738], ["Rb", "2i", 0.0682, 0.9398, 0.183], ["Rb", "2i", 0.2415, 0.2605, 0.496], ["Rb", "2i", 0.3897, 0.5725, 0.8655], ["Pb", "2i", 0.3043, 0.7103, 0.4707], ["Pb", "2i", 0.4051, 0.057, 0.8688], ["O", "2i", 0.0703, 0.2127, 0.9773], ["O", "2i", 0.1985, 0.594, 0.3519], ["O", "2i", 0.3399, 0.4868, 0.6272], ["O", "2i", 0.4953, 0.8067, 0.0089]], "relaxed_in": "r²SCAN+rVV10", "before_relaxation": {"source": "a calculated one from the Materials Project", "space_group": "P-1", "cell": {"a": 7.573, "b": 7.805, "c": 10.416, "alpha": 84.89, "beta": 70.38, "gamma": 61.08}, "sites": [["Rb", "2i", 0.0648, 0.451, 0.1728], ["Rb", "2i", 0.072, 0.9357, 0.1798], ["Rb", "2i", 0.2405, 0.2635, 0.4939], ["Rb", "2i", 0.3936, 0.5699, 0.8623], ["Pb", "2i", 0.304, 0.708, 0.4725], ["Pb", "2i", 0.4024, 0.0588, 0.8718], ["O", "2i", 0.0692, 0.2131, 0.9801], ["O", "2i", 0.197, 0.5956, 0.3533], ["O", "2i", 0.3417, 0.485, 0.6255], ["O", "2i", 0.4964, 0.8073, 0.0065]]}}, "values": {"formation_energy_eV_per_atom": -1.41, "energy_above_hull_meV_per_atom": 0, "cohesive_energy_eV_per_atom": 3.5, "band_gap_eV": 2.12, "gap_is_direct": true, "least_direct_gap_eV": 2.12, "density_g_per_cm3": 5.59, "volume_Å3_per_atom": 24.36, "magnetic_order": "none", "formation_energy_with_spin_orbit_eV_per_atom": -1.379, "band_gap_with_spin_orbit_eV": 2.11, "least_direct_gap_with_spin_orbit_eV": 2.11, "dimensions_of_bonding": 3, "is_polar": false, "nearest_neighbours_Å": {"Pb–O": 2.11, "Rb–O": 2.77}, "neighbours": {"Rb1 and Rb4": "5 O at 2.78 to 2.96 Å [distorted RbO₅ square pyramid]", "Rb2": "4 O at 2.80 to 2.97 Å [RbO₄, all to one side, with angles of 72 to 164°]", "Rb3": "3 O (1 at 2.77, 1 at 2.79 and 1 at 2.80 Å) [RbO₃, with angles of 72, 97 and 101°]", "Pb1 and Pb2": "3 O at 2.11 to 2.26 Å [PbO₃ trigonal pyramid]", "O1 and O2": "1 Pb at 2.11 to 2.12 Å and 5 Rb at 2.77 to 2.97 Å", "O3": "2 Pb at 2.22 and 2.23 Å (97° apart) and 3 Rb (1 at 2.78, 1 at 2.79 and 1 at 2.87 Å)", "O4": "2 Pb at 2.21 and 2.26 Å (96° apart) and 4 Rb at 2.80 to 2.96 Å"}, "shortest_distances_of_other_pairs_Å": {"Pb–Pb": 3.32, "Rb–Rb": 3.52, "Rb–Pb": 3.63}, "lowest_mixture_of_other_formulas": [{"formula": "Rb6Pb2O5", "space_group": "P-1", "share_of_atoms": 0.65, "formation_energy_eV_per_atom": -1.382, "structure_is_by_analogy": true}, {"formula": "Rb2Pb2O3", "space_group": "I2_13", "share_of_atoms": 0.35, "formation_energy_eV_per_atom": -1.427, "structure_is_from": "the Materials Project"}], "energy_above_that_mixture_meV_per_atom": -12}, "notes_on_the_results": {"notes": ["Through its 3 O, each Pb shares an edge with 1 Pb. That count leaves out Rb.", "Learned potentials relaxed some other structures of this formula and put them higher, and DFT didn't calculate them, so one may still be lower. The nearest is in space group P2_12_12_1, and is estimated to lie about 10 meV per atom higher.", "The relaxed crystal is itself among the listed phases, one from the Materials Project, and the Materials Project or the COD lists a sample in its space group.", "No moments survive from a start with parallel spins.", "The band gap is direct, at the zone-boundary point k = (0.5, 0.5, 0.5). Here k is in the reciprocal axes of the conventional cell."]}, "run_times": {"relaxation_and_ground_state": ["The learned potential PET-MAD, first guess at the structure, which DFT may not use (20 atoms): 11 s on 4 vCPUs (AMD EPYC).", "r²SCAN+rVV10 single point, 2 runs (20 atoms): 9 s (18 k-points, spin-polarised) and 13 s (90 k-points) on 16 vCPUs (AMD EPYC).", "r²SCAN+rVV10 single point (20 atoms, 18 k-points): 13 s on 4 vCPUs (AMD EPYC).", "r²SCAN+rVV10 relaxation (20 atoms, 18 k-points, 6 steps): 10 s on 16 vCPUs (AMD EPYC).", "r²SCAN+rVV10 single point with band energies, 3 runs (20 atoms, 18 k-points): from 8 s (bands at 30 k-points) to 18 s (bands at 91 k-points) on 16 vCPUs (AMD EPYC), summing to 40 s.", "r²SCAN+rVV10+SOC single point with band energies (20 atoms, 18 k-points, bands at 13 k-points): 28 s on 16 vCPUs (AMD EPYC).", "Together these used 28 vCPU-minutes."]}}